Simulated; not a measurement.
{"material": "amorphous Al₀.₇Y₀.₃O₁.₀₉N₀.₂₇ on GaN", "family": "amorphous insulators on GaN and silicon carbide", "design": {"channel": "GaN", "host": "Al", "guest": "Y", "share": 0.3, "nitrogen": 0.2}, "what": "one cell of amorphous Al₀.₇Y₀.₃O₁.₀₉N₀.₂₇", "formula": "Al35Y15N14O54", "method": "Quenched from the melt with the learned potential PET-MAD, which also gave the vibrations, and relaxed with its cell in r²SCAN (our DFT code). The gap with vibrations is from one snapshot, so its difference from the gap at rest is noisy. A gap is at Γ. It passes over one filled level for every 20 anions, and up to as many empty ones that are spread over fewer than ten atoms. The optical permittivity is from r²SCAN in VASP.", "check_against_measurements": {"summary": "Barriers for holes were compared with 18 photoemission values from three groups, mostly of simple oxides on GaN. A change of insulator within one group's values was 0.63 eV off, against 1.03 eV for predicting no change, but among the metal oxides alone it was hardly better than predicting no change. Barriers for electrons failed the same check (1.6 eV off, no better than no change), and oxynitrides, the interface's own dipole and the other properties are unchecked.", "properties": {"barrier for holes": {"bar": "missed, with an error in a change of 0.63 eV, where 0.5 was allowed and predicting no change gives 1.03", "least_change_taken_as_resolved": "0.65 eV"}}, "failed": {"barrier for electrons": "an error in a change of 1.63 eV, against a bar of 0.50 and 1.60 for predicting no change"}}, "known_limit": "Against 12 measured cases on GaN and SiC, ten of this method's conduction edges were within about 0.8 eV, as often high as low. MgO's was about 3 eV too low, and that of an oxide of Al and Ti 1.5 eV too high. So a change in the barrier for electrons between insulators was no better than predicting none.", "caveats": ["By our own rule, a cell is partly crystallised if its cations' strongest Bragg peak is over half a perfect crystal's. Glassy ones have 0.15 to 0.4 of it, and some lie between.", "The hybrid's gaps of these glasses can miss those of real films by about 2 eV either way. Silica's is 9.9 eV against a measured 8.9 (Afanas'ev and Stesmans, 2000), and MgO's barriers on GaN are 2.3 eV for holes and 0.1 for electrons, against a measured 1.2 and 2.8 (Supardan and colleagues, 2019)."], "quench_ps": 13.8, "partly_crystallised": false, "gap_ev": {"r2scan": 3.327, "hse06": 4.193, "dielectric_dependent_pbe0": 5.366, "dielectric_dependent_pbe0_with_vibrations": 5.252}, "cations": {"Al": {"anions_around": 4.143, "median_bond_angstrom": 1.803}, "Y": {"anions_around": 6.0, "median_bond_angstrom": 2.308}}, "largest_force_left_ev_angstrom": 0.035, "structure_from_learned_potential": {"lattice_angstrom": [[11.615, 0.0, 0.0], [0.0, 11.615, 0.0], [0.0, 0.0, 11.615]], "sites_fractional": [["O", 0.5385, 0.6487, 0.5179], ["O", 0.3879, 0.7457, 0.6749], ["Y", 0.8286, 0.897, 0.3766], ["O", 0.4747, 0.2681, 0.0087], ["Al", 0.3724, 0.5978, 0.7342], ["Al", 0.554, 0.4553, 0.1788], ["Al", 0.4018, 0.1279, 0.545], ["Al", 0.8794, 0.7538, 0.126], ["O", 0.3841, 0.6466, 0.3316], ["Y", 0.1195, 0.6465, 0.2039], ["O", 0.2615, 0.9326, 0.9294], ["Al", 0.9561, 0.2354, 0.6468], ["Y", 0.4517, 0.3032, 0.8153], ["N", 0.6392, 0.9801, 0.0332], ["Al", 0.2081, 0.2409, 0.9302], ["Al", 0.3493, 0.3135, 0.09], ["Al", 0.5004, 0.6991, 0.956], ["O", 0.4009, 0.6027, 0.8844], ["O", 0.1201, 0.4584, 0.1746], ["Al", 0.1543, 0.3501, 0.2702], ["O", 0.2714, 0.154, 0.0428], ["Al", 0.4996, 0.5604, 0.3999], ["O", 0.2445, 0.1288, 0.5815], ["Al", 0.4631, 0.9444, 0.3022], ["O", 0.6604, 0.4662, 0.5043], ["O", 0.7299, 0.6172, 0.6844], ["Al", 0.7762, 0.0571, 0.0002], ["Y", 0.4336, 0.9865, 0.0272], ["O", 0.1125, 0.3947, 0.4124], ["O", 0.9659, 0.2028, 0.4914], ["O", 0.9916, 0.6387, 0.3435], ["O", 0.8636, 0.4114, 0.4156], ["O", 0.9826, 0.6453, 0.5798], ["Al", 0.7303, 0.2424, 0.7645], ["O", 0.4297, 0.6536, 0.0803], ["O", 0.8414, 0.6094, 0.163], ["N", 0.1198, 0.0398, 0.2143], ["O", 0.0469, 0.8601, 0.8922], ["O", 0.3836, 0.0384, 0.2098], ["Al", 0.3067, 0.7675, 0.3847], ["Al", 0.9075, 0.8162, 0.867], ["Al", 0.6114, 0.5538, 0.6187], ["Y", 0.1145, 0.5012, 0.598], ["Y", 0.5181, 0.8281, 0.5718], ["N", 0.5023, 0.8384, 0.1894], ["O", 0.0746, 0.1796, 0.9207], ["O", 0.7925, 0.7326, 0.4751], ["O", 0.2118, 0.7975, 0.2715], ["Al", 0.5519, 0.0377, 0.7439], ["N", 0.2899, 0.2729, 0.2414], ["Al", 0.4192, 0.3919, 0.5765], ["Al", 0.7583, 0.3544, 0.5175], ["Y", 0.2964, 0.0155, 0.7666], ["N", 0.8202, 0.3093, 0.6577], ["O", 0.6517, 0.4405, 0.0618], ["O", 0.2713, 0.3899, 0.6052], ["O", 0.4436, 0.1652, 0.4095], ["O", 0.0764, 0.3211, 0.672], ["Al", 0.2575, 0.1188, 0.1982], ["Al", 0.2148, 0.2615, 0.6572], ["O", 0.8037, 0.9226, 0.9024], ["Y", 0.7936, 0.5816, 0.3486], ["O", 0.6527, 0.7056, 0.9478], ["Al", 0.8399, 0.697, 0.6197], ["O", 0.0208, 0.2612, 0.2568], ["O", 0.4081, 0.4521, 0.1254], ["N", 0.8503, 0.0831, 0.3103], ["O", 0.7171, 0.228, 0.4428], ["O", 0.6297, 0.9077, 0.7541], ["Al", 0.2393, 0.7495, 0.6301], ["O", 0.4483, 0.0112, 0.6343], ["N", 0.2507, 0.3844, 0.9754], ["N", 0.4788, 0.4864, 0.6876], ["Al", 0.0944, 0.895, 0.2727], ["Al", 0.9812, 0.3219, 0.3935], ["O", 0.6387, 0.3193, 0.857], ["O", 0.0142, 0.8134, 0.1632], ["Al", 0.423, 0.2922, 0.3331], ["O", 0.6584, 0.1284, 0.6996], ["O", 0.8865, 0.7173, 0.9767], ["N", 0.185, 0.6144, 0.0198], ["O", 0.4324, 0.4197, 0.4269], ["Y", 0.6733, 0.1662, 0.2646], ["Al", 0.9715, 0.1133, 0.218], ["Al", 0.6424, 0.9009, 0.1709], ["Y", 0.9186, 0.253, 0.9833], ["Al", 0.6456, 0.8646, 0.9099], ["Al", 0.3327, 0.5437, 0.02], ["Al", 0.0365, 0.7251, 0.4577], ["O", 0.4451, 0.25, 0.6295], ["O", 0.484, 0.8412, 0.9145], ["N", 0.4023, 0.8802, 0.433], ["Y", 0.1948, 0.7464, 0.8866], ["Al", 0.1147, 0.4697, 0.0197], ["O", 0.2694, 0.2132, 0.7928], ["N", 0.0235, 0.8798, 0.4181], ["Al", 0.485, 0.6889, 0.2161], ["N", 0.9198, 0.0827, 0.0699], ["N", 0.592, 0.5757, 0.2718], ["O", 0.9836, 0.089, 0.6846], ["O", 0.8754, 0.8097, 0.7183], ["O", 0.7241, 0.2101, 0.073], ["Al", 0.6227, 0.3003, 0.0084], ["Y", 0.0862, 0.0056, 0.01], ["O", 0.8093, 0.0026, 0.5327], ["O", 0.1972, 0.7092, 0.4874], ["O", 0.1891, 0.8893, 0.663], ["Y", 0.7908, 0.5579, 0.992], ["O", 0.5475, 0.3156, 0.2455], ["O", 0.9669, 0.441, 0.9811], ["Al", 0.831, 0.1304, 0.4563], ["Y", 0.086, 0.0063, 0.5521], ["Y", 0.8114, 0.0002, 0.7193], ["O", 0.6172, 0.9921, 0.3015], ["O", 0.8081, 0.1522, 0.8654], ["O", 0.4585, 0.0859, 0.8501], ["O", 0.7749, 0.8322, 0.2012], ["N", 0.2104, 0.6224, 0.7219]]}, "structure_after_r2scan": {"lattice_angstrom": [[11.476, -0.009, -0.108], [-0.009, 11.564, 0.171], [-0.108, 0.171, 11.746]], "sites_fractional": [["O", 0.5384, 0.6485, 0.5169], ["O", 0.3931, 0.742, 0.6756], ["Y", 0.8237, 0.8999, 0.3764], ["O", 0.475, 0.2705, 0.0058], ["Al", 0.374, 0.5934, 0.7366], ["Al", 0.5564, 0.4546, 0.1789], ["Al", 0.3965, 0.1284, 0.5471], ["Al", 0.8802, 0.7568, 0.124], ["O", 0.3865, 0.641, 0.3314], ["Y", 0.113, 0.6461, 0.2004], ["O", 0.2614, 0.935, 0.9315], ["Al", 0.956, 0.2358, 0.6454], ["Y", 0.4536, 0.2986, 0.8139], ["N", 0.6408, 0.976, 0.033], ["Al", 0.2059, 0.2429, 0.9302], ["Al", 0.3492, 0.3124, 0.0885], ["Al", 0.5, 0.6975, 0.9564], ["O", 0.4041, 0.5979, 0.8856], ["O", 0.1171, 0.4592, 0.1722], ["Al", 0.1549, 0.3502, 0.2692], ["O", 0.2744, 0.1567, 0.0444], ["Al", 0.5093, 0.5552, 0.4014], ["O", 0.2383, 0.1318, 0.5841], ["Al", 0.4652, 0.9404, 0.3019], ["O", 0.6542, 0.4659, 0.5039], ["O", 0.7324, 0.6149, 0.6838], ["Al", 0.7767, 0.0557, 0.9995], ["Y", 0.4321, 0.9848, 0.0276], ["O", 0.115, 0.3951, 0.408], ["O", 0.9667, 0.2041, 0.4921], ["O", 0.9941, 0.6416, 0.3474], ["O", 0.8624, 0.4139, 0.4151], ["O", 0.9826, 0.652, 0.5806], ["Al", 0.7293, 0.2439, 0.7647], ["O", 0.4273, 0.6546, 0.0794], ["O", 0.855, 0.6088, 0.1635], ["N", 0.1231, 0.0409, 0.217], ["O", 0.0474, 0.8632, 0.89], ["O", 0.3906, 0.0412, 0.209], ["Al", 0.3097, 0.7599, 0.3853], ["Al", 0.9069, 0.8172, 0.8661], ["Al", 0.6118, 0.5522, 0.6194], ["Y", 0.1152, 0.5069, 0.5978], ["Y", 0.5213, 0.8266, 0.5722], ["N", 0.4989, 0.8378, 0.1888], ["O", 0.0726, 0.1778, 0.9224], ["O", 0.7878, 0.7363, 0.4765], ["O", 0.21, 0.792, 0.274], ["Al", 0.547, 0.0354, 0.7436], ["N", 0.2911, 0.2735, 0.2397], ["Al", 0.4188, 0.3927, 0.576], ["Al", 0.7546, 0.3534, 0.513], ["Y", 0.2894, 0.0192, 0.7683], ["N", 0.8167, 0.3054, 0.6532], ["O", 0.6543, 0.4403, 0.0641], ["O", 0.2703, 0.3946, 0.603], ["O", 0.4385, 0.1625, 0.4126], ["O", 0.0742, 0.3253, 0.6703], ["Al", 0.2613, 0.1199, 0.1992], ["Al", 0.2133, 0.2653, 0.6563], ["O", 0.8042, 0.9238, 0.9017], ["Y", 0.7986, 0.5883, 0.3465], ["O", 0.6537, 0.7051, 0.9499], ["Al", 0.8396, 0.7008, 0.6198], ["O", 0.0188, 0.2625, 0.2575], ["O", 0.4104, 0.4503, 0.1217], ["N", 0.8517, 0.0859, 0.3113], ["O", 0.7159, 0.2288, 0.4368], ["O", 0.6284, 0.9067, 0.7551], ["Al", 0.2424, 0.7493, 0.6314], ["O", 0.4417, 0.0085, 0.6355], ["N", 0.2454, 0.3864, 0.9772], ["N", 0.4799, 0.4832, 0.6884], ["Al", 0.0959, 0.8947, 0.2744], ["Al", 0.9814, 0.3242, 0.3917], ["O", 0.6429, 0.322, 0.8575], ["O", 0.0154, 0.8207, 0.1592], ["Al", 0.4236, 0.2916, 0.3348], ["O", 0.653, 0.1307, 0.7033], ["O", 0.8884, 0.7189, 0.9781], ["N", 0.183, 0.6174, 0.0179], ["O", 0.4333, 0.4166, 0.4272], ["Y", 0.6739, 0.1636, 0.26], ["Al", 0.9736, 0.1143, 0.2194], ["Al", 0.6423, 0.8963, 0.1705], ["Y", 0.9183, 0.2525, 0.9841], ["Al", 0.6446, 0.8642, 0.9107], ["Al", 0.331, 0.543, 0.0188], ["Al", 0.0399, 0.7279, 0.458], ["O", 0.4401, 0.2486, 0.6301], ["O", 0.482, 0.8412, 0.9146], ["N", 0.4043, 0.8755, 0.4312], ["Y", 0.1968, 0.7489, 0.8832], ["Al", 0.1121, 0.4724, 0.0189], ["O", 0.2656, 0.2176, 0.7941], ["N", 0.0242, 0.882, 0.4163], ["Al", 0.4824, 0.6863, 0.2152], ["N", 0.9192, 0.0801, 0.0742], ["N", 0.5953, 0.5746, 0.2701], ["O", 0.9857, 0.0892, 0.6868], ["O", 0.8732, 0.8114, 0.7191], ["O", 0.7242, 0.2086, 0.0719], ["Al", 0.6242, 0.3034, 0.007], ["Y", 0.0841, 0.0013, 0.0152], ["O", 0.8117, 0.003, 0.5335], ["O", 0.2006, 0.7063, 0.4909], ["O", 0.1897, 0.888, 0.6634], ["Y", 0.7946, 0.5574, 0.9954], ["O", 0.5484, 0.3141, 0.2477], ["O", 0.9626, 0.4427, 0.979], ["Al", 0.8314, 0.1316, 0.4545], ["Y", 0.0802, 0.0068, 0.5516], ["Y", 0.8097, 0.0036, 0.7193], ["O", 0.6235, 0.9843, 0.3016], ["O", 0.8094, 0.1523, 0.8658], ["O", 0.4561, 0.0861, 0.8479], ["O", 0.7746, 0.8242, 0.2049], ["N", 0.2112, 0.6209, 0.7236]]}, "run_times": ["r²SCAN and HSE06 on the channel's crystal in our DFT code (4 atoms): 11 s on 16 vCPUs (Intel Xeon).", "melt, quench and vibrations of the glass with PET-MAD, 6 runs (118 atoms): 1,115 to 1,264 s each on 4 vCPUs (Intel Xeon).", "r²SCAN relaxation of the glass in our DFT code, 6 runs (118 atoms): 129 to 328 s each on 16 vCPUs (AMD EPYC, Intel Xeon).", "levels of the glass in our DFT code, once with HSE06 and twice with dielectric-dependent PBE0, 6 runs (118 atoms): 166 to 237 s each on 16 vCPUs (AMD EPYC).", "melt and quench of the insulator on the channel with PET-MAD, 10 runs (301 atoms): 1,020 to 1,540 s each on 16 vCPUs (AMD EPYC, Intel Xeon).", "r²SCAN relaxation of the stack in our DFT code, 10 runs (391 atoms): 407 to 665 s each on 16 vCPUs (AMD EPYC)."]}